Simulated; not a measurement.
{"formula": "Sc3Zn3Ga", "space_group": "Imm2", "property": "magnetic ground state among collinear orders", "method": {"name": "r²SCAN", "program": "dft", "known_error": "On metals with no moment on V to Ni or in an f shell in our tests, it told rightly whether a magnet has a net moment or is an antiferromagnet in 4 of 7, gave moments to 7 of 18 that have no magnetic order, and made weak magnets' moments several times too large."}, "notes": ["The moments are spins alone, and a site's is that within a sphere whose radius is about 0.4 of its atom's shortest bond.", "A label such as Sc1 counts that element's sites, in the structure's order."], "caution": "Some of these results are doubtful; see the notes after them.", "values": {"magnetic_order": "antiferromagnetic", "kind_of_order_is_decided_in_this_method": false, "net_moment_μB_per_formula_unit": 0.0, "site_moments_μB": {"Sc1": [0.27, -0.27], "Sc2": [0.23, -0.23], "Sc3": [0.08, -0.08]}, "list_of_orders": [{"order": "the ground state's order (spins opposed in all of the Sc1–Sc2 pairs at 7.18 Å)", "energy_meV_per_magnetic_atom": -2.7}, {"order": "parallel spins", "energy_meV_per_magnetic_atom": 0}, {"order": "no moments", "energy_meV_per_magnetic_atom": 5.0}]}, "structure": {"cell": {"a": 3.306, "b": 4.252, "c": 18.278}, "sites": [["Sc", "2a", 0, 0, 0], ["Sc", "2a", 0, 0, 0.393], ["Sc", "2b", 0, 0.5, 0.1974], ["Zn", "2a", 0, 0, 0.554], ["Zn", "2a", 0, 0, 0.8385], ["Zn", "2b", 0, 0.5, 0.7655], ["Ga", "2b", 0, 0.5, 0.6303]], "relaxed_in": "r²SCAN", "starting_structure": "a calculated one from the Alexandria database"}, "ground_state": {"method": "r²SCAN", "program": "dft", "energy_above_hull_meV_per_atom": 58}, "notes_on_the_results": {"notes": ["By their coarse meshes of k-points, the list's energies can be several meV off.", "The magnetic order is undecided, since the lowest states are too close to rank with confidence. One of them has a net moment of 1.0 μB per formula unit, and the values are for another. Spins are parallel out to 6.87 Å, and opposed in all of the Sc1–Sc2 pairs at 7.18 Å and in none of the Sc1–Sc1 pairs at 7.86 Å. The spins form (001) layers 2.0 to 7.2 Å apart, two up and two down. DFT often gives a metal weak moments that the real one lacks, so this one's may not be real.", "This is the lowest state found from 11 collinear starts. The list's distances and energies, per magnetic atom, are from rougher runs with fewer k-points, on the structure relaxed from parallel spins. With the full k-points, and relaxed only where that promised a gain, this state lies 1.0 meV per magnetic atom below parallel spins. The atoms that count as magnetic here are 2/3 of the Sc."]}}